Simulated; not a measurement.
{"formula": "Cu3NiSe4", "space_group": "I-42m", "property": "relaxed structure and formation energy", "method": {"name": "r²SCAN", "program": "dft", "known_error": "On magnetic metals in our tests, it missed measured formation enthalpies by 0.08 eV per atom and volumes by 2% on average. Its competing phases and elements may have used any of our builds. Put on one zero, their energies agreed within 0.13 meV per atom in nine of ten, but about one magnetic run in fifty ended in another state."}, "notes": ["A learned potential took the relaxation's first steps, and DFT finished it. No distortion of lower symmetry was looked for, except any that an order of spins or orbitals brings, so the crystal may be unstable against one.", "The hull is built from a list of measured and predicted phases of these elements, in the same method. Most of those were relaxed by a learned potential and then loosely by DFT, which in a few left the potential's cell as it was.", "In our tests the cohesive energies of 22 transition metals missed by 0.4 eV per atom on average, and a compound carries its elements' errors in proportion.", "The states at the Fermi level are averaged over about 0.1 eV.", "A label such as Cu1 counts that element's sites, in the structure's order.", "The formation energy is relative to fcc Cu, ferromagnetic fcc Ni and trigonal Se.", "Our list of phases has no other structure of this formula, so none was compared.", "A non-collinear magnetic order, of which none was calculated, may be lower.", "Without a U, r²SCAN can turn an insulating sulfide or selenide with moments into a metal, as r²SCAN did GaV₄S₈ in our tests, though most such metals had no gap in HSE06 either.", "r²SCAN can give a metal moments that are too large, or that the real one lacks, and can choose the wrong order."], "caution": "Some of these results are doubtful; see the notes after them.", "values": {"formation_energy_eV_per_atom": -0.211, "energy_above_hull_meV_per_atom": 47, "cohesive_energy_eV_per_atom": 3.52, "band_gap_eV": 0.0, "states_at_fermi_level_per_eV_per_atom": 0.71, "unenhanced_sommerfeld_coefficient_mJ_per_K2_per_mol_of_atoms": 1.68, "density_g_per_cm3": 5.89, "volume_Å3_per_atom": 19.93, "magnetic_order": "antiferromagnetic", "kind_of_order_is_decided_in_this_method": false, "net_moment_μB_per_formula_unit": 0.0, "dimensions_of_bonding": 3, "is_polar": false, "nearest_neighbours_Å": {"Ni–Se": 2.3, "Cu–Se": 2.36}, "neighbours": {"Cu1": "4 Se at 2.37 Å [CuSe₄ tetrahedron]", "Cu2": "4 Se at 2.36 Å [CuSe₄ tetrahedron]", "Ni": "4 Se at 2.30 Å [NiSe₄ tetrahedron]", "Se": "1 Ni at 2.30 Å and 3 Cu (2 at 2.36 and 1 at 2.37 Å)"}, "shortest_distances_of_other_pairs_Å": {"Cu–Cu": 3.83, "Cu–Ni": 3.83}, "lowest_mixture_of_other_formulas": [{"formula": "CuNi2Se4", "space_group": "Fd-3m", "share_of_atoms": 0.438, "formation_energy_eV_per_atom": -0.337, "structure_is_from": "Alexandria"}, {"formula": "Cu3Se2", "space_group": "P-42_1m", "share_of_atoms": 0.312, "formation_energy_eV_per_atom": -0.191, "structure_is_from": "the Materials Project"}, {"formula": "CuSe", "space_group": "P-3m1", "share_of_atoms": 0.25, "formation_energy_eV_per_atom": -0.203, "structure_is_from": "our own calculations"}], "energy_above_that_mixture_meV_per_atom": 47}, "structure": {"cell": {"a": 5.421, "c": 10.849}, "sites": [["Cu", "2a", 0, 0, 0], ["Cu", "4d", 0, 0.5, 0.25], ["Ni", "2b", 0, 0, 0.5], ["Se", "8i", 0.2443, 0.2443, 0.3775]], "relaxed_in": "r²SCAN", "before_relaxation": {"source": "a calculated one from the Open Quantum Materials Database", "space_group": "I-42m", "cell": {"a": 5.435, "c": 10.869}, "sites": [["Cu", "2a", 0, 0, 0], ["Cu", "4d", 0, 0.5, 0.25], ["Ni", "2b", 0, 0, 0.5], ["Se", "8i", 0.2433, 0.2433, 0.3781]]}}, "notes_on_the_results": {"notes": ["Through its 4 Se, each Cu shares corners with 8 Cu (Cu–Se–Cu 108°) and 4 Ni. Through its 4 Se, Ni shares corners with 12 Cu.", "The relaxed crystal is itself among the listed phases, one from OQMD.", "The magnetic order is undecided, since the lowest states are too close to rank with confidence.", "In its magnetic order, a distortion strains the crystal by up to 0.4% and shifts atoms by up to 0.03 Å, which is averaged out in the structure that is given."]}, "run_times": {"relaxation_and_ground_state": ["The learned potential PET-OMat, first guess at the structure, which DFT may not use (8 atoms): 10 s on 4 vCPUs (AMD EPYC).", "r²SCAN single point, 9 runs: from 16 s (8 atoms, 75 k-points, spin-polarised) to 68 s (8 atoms, 600 k-points, spin-polarised) on 4 vCPUs (AMD EPYC), summing to 4.6 min.", "r²SCAN single point, 4 runs (16 atoms, spin-polarised): from 19 s (128 k-points, light settings) to 50 s (300 k-points) on 16 vCPUs (AMD EPYC), summing to 1.8 min.", "r²SCAN relaxation, 4 runs (spin-polarised): from 18 s (8 atoms, 245 k-points, 5 steps) to 73 s (8 atoms, 600 k-points, 7 steps) on 16 vCPUs (AMD EPYC), summing to 2.7 min.", "r²SCAN single point with band energies (16 atoms, 300 k-points, bands at 143 k-points, spin-polarised): 93 s on 16 vCPUs (AMD EPYC).", "Together these used 1.9 vCPU-hours."]}}